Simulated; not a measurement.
{"formula": "LiHoSn", "space_group": "P6_3mc", "property": "Bader charges", "method": {"name": "r²SCAN, with Bader's analysis of the density", "program": "our DFT code", "known_error": "In our tests on ten compounds of lanthanides with 4f in the core, our DFT code's charge on the lanthanide was 0.03 to 0.08 e higher than VASP's, and no other element's differed by more."}, "notes": ["A Bader charge is not an oxidation state: in a salt it's usually smaller, and in an alloy it also counts how the atoms share the space.", "Our own script averages the atoms' charges, and gives any maximum of the density on a bond between two like atoms of a non-metal or metalloid to those atoms.", "Electrons between the atoms, as in an electride, count as an atom's unless the density has a maximum there.", "The values leave out spin–orbit coupling.", "The remaining notes are on the crystal's structure and ground state.", "Ho is calculated as trivalent, with its 4f electrons held in the core, so their moment and levels are left out. Its PAW file is pslibrary's, regenerated with an added f projector that was set by agreement with VASP.", "The ground state's values with spin–orbit coupling are our DFT code's without it, plus the changes that VASP finds in r²SCAN, since our DFT code can't add it with our PAW files that hold 4f electrons in the core."], "structure": {"cell": {"a": 9.292, "c": 7.298}, "sites": [["Li", "2b", "1/3", "2/3", 0], ["Li", "6c", 0.1668, 0.8332, 0.3822], ["Ho", "2a", 0, 0, 0.1733], ["Ho", "6c", 0.4883, 0.5117, 0.6794], ["Sn", "2b", "1/3", "2/3", 0.4143], ["Sn", "6c", 0.1667, 0.8333, 0.9431]], "relaxed_in": "r²SCAN", "starting_structure": "a calculated one from the Materials Project"}, "values": {"mean_charges_e": {"Li": 0.84, "Ho": 1.45, "Sn": -2.29}, "mean_basin_volumes_Å3": {"Li": 3.6, "Ho": 19.6, "Sn": 45.0}}, "ground_state": {"method": "r²SCAN", "program": "our DFT code", "energy_above_hull_meV_per_atom": 0, "magnetic_order_without_4f_moments": "none"}, "run_times": {"this_property": ["Our DFT code, r²SCAN single point with Bader charges (24 atoms, 189 k-points): 36 s on 16 vCPUs (AMD EPYC)."]}}